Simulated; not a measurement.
{"formula": "AgMgZnF6", "space_group": "C2/c", "property": "electric field gradients and quadrupole couplings", "method": {"name": "r²SCAN", "program": "dft", "known_error": "In our tests on 74 crystals, none a known magnet or with a U, 83 quadrupole couplings lay typically 10% from the measured ones, but small ones can be far off, and in four salts with nearly degenerate d orbitals Fe's Mössbauer splittings were mostly 1.6 to 3 times too large."}, "notes": ["The gradients are for atoms at rest. Vzz is the tensor's principal value of largest size. A coupling is the size of eQVzz/h, for the isotope's tabulated quadrupole moment Q (Stone, IAEA, INDC(NDS)-0833, 2021). A site's number counts its element's sites in the structure's order.", "The gradients are those of the magnetic state, whose order, uneven filling of the orbitals or slight distortion can give a site a gradient or an asymmetry that the structure's symmetry forbids. Where it makes a site's atoms differ, the largest is given. An NQR line leaves out the hyperfine field of that order, which would split it.", "The remaining notes are on the crystal's structure and ground state.", "r²SCAN can choose the wrong magnetic order, or give one to a crystal that really has none."], "caution": "Some of these results are doubtful; see the notes after them.", "values": {"sites": {"Ag": {"Vzz_1e21_V_per_m2": -22.0, "asymmetry": 0.24}, "Mg": {"Vzz_1e21_V_per_m2": 0.9, "asymmetry": 0.21, "isotope": "25Mg", "quadrupole_coupling_size_MHz": 4.31, "highest_NQR_line_MHz": 1.28}, "Zn": {"Vzz_1e21_V_per_m2": -5.83, "asymmetry": 0.39, "Vzz_axis": "towards a neighbouring F", "isotope": "67Zn", "quadrupole_coupling_size_MHz": 17.2, "highest_NQR_line_MHz": 5.02}, "F1": {"Vzz_1e21_V_per_m2": 9.69, "asymmetry": 0.74}, "F2": {"Vzz_1e21_V_per_m2": 10.4, "asymmetry": 0.63}, "F3": {"Vzz_1e21_V_per_m2": -6.3, "asymmetry": 0.91}}}, "structure": {"cell": {"a": 5.16, "b": 9.247, "c": 9.407, "beta": 91.7}, "sites": [["Ag", "4a", 0, 0, 0], ["Mg", "4e", 0, 0.3504, 0.25], ["Zn", "4e", 0, 0.6827, 0.25], ["F", "8f", 0.1575, 0.4879, 0.8629], ["F", "8f", 0.1826, 0.1537, 0.869], ["F", "8f", 0.1876, 0.2019, 0.3577]], "relaxed_in": "r²SCAN", "starting_structure": "a calculated one from the Alexandria database"}, "ground_state": {"method": "r²SCAN", "program": "dft", "energy_above_hull_meV_per_atom": 47, "magnetic_order": "antiferromagnetic"}, "notes_on_the_results": {"notes": ["Where the asymmetry is near 1, Vzz's sign and axis say little.", "The remaining notes are on the crystal's structure and ground state.", "The crystal's relaxation began in space group P-31c with 18 atoms in the primitive cell, and didn't keep that symmetry.", "Against the structure on which the magnetic orders were first compared, the lowest one's relaxation strains the crystal by up to 2.2% and shifts atoms by up to 0.24 Å.", "Without a U, the gap in r²SCAN of a compound with moments on an open d shell can be several times too narrow."]}, "run_times": {"this_property": ["r²SCAN single point with electric field gradients (36 atoms, 384 k-points, spin-polarised): 81 s on 16 vCPUs (AMD EPYC)."]}}